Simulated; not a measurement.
{"formula": "AmAt3", "space_group": "R-3", "property": "magnetic ground state among collinear orders", "method": {"name": "r²SCAN+rVV10", "program": "dft", "known_error": "On compounds of Ce, Yb and the actinides in our tests, it told rightly whether a magnet has a net moment or is an antiferromagnet in 29 of 41, and gave moments to 30 of 43 that have no magnetic order."}, "notes": ["The moments are spins alone, and a site's is that within a sphere whose radius is about 0.4 of its atom's shortest bond.", "The values with spin–orbit coupling rest on a further run, with no atom moved and the spins started along c. All the others leave it out.", "The polarisation is averaged over about 0.1 eV.", "Nearly all the compounds of Am and At from which the hull is built are copies of like elements' compounds, so a missing competing phase is likelier than usual.", "Spin–orbit coupling, left out unless a result names it, is strong in At. In our r²SCAN tests it raised four astatides' formation energies by 0.2 eV per At atom, lowered KAtF₄'s by as much, and narrowed the astatides' gaps by up to 0.9 eV.", "A partly filled 5f shell has several states in r²SCAN, and a calculation can end in one that is up to 0.1 eV per atom above the lowest, with another gap and another ranking of the magnetic orders. In our tests, r²SCAN's volumes for metals with moments on americium ran from 4 to 15% too large. In our tests against measurement, r²SCAN bound trivalent americium too weakly, by about 0.8 eV for each Am atom, and tetravalent by 0.4. So it can make americium divalent where it really isn't.", "The moments on americium are the spins alone, without the orbital moment. In trivalent americium, the usual kind, the orbital moment cancels the spin, so americium may really have no moment.", "r²SCAN+rVV10 can give a metal moments that are too large, or that the real one lacks, and can choose the wrong order."], "caution": "Some of these results are doubtful; see the notes after them.", "structure": {"cell": {"a": 7.704, "c": 21.676}, "sites": [["Am", "6c", 0, 0, 0.1661], ["At", "18f", 0.0015, 0.3396, 0.4117]], "relaxed_in": "r²SCAN+rVV10", "starting_structure": "a guess, made by putting other elements into another crystal's structure, with its cell estimated from like compounds, by learned potentials and a fit to DFT's volumes"}, "values": {"magnetic_order": "ferromagnetic", "kind_of_order_is_decided_in_this_method": true, "net_moment_μB_per_formula_unit": 6.0, "magnetisation_T": 0.38, "site_moments_μB": {"Am": 6.24, "At": -0.13}, "spin_polarisation_at_fermi_level_percent": 100, "whole_band_gap_of_the_insulating_spin_eV": 3.76, "with_spin_orbit": {"sizes_of_spin_moments_μB": {"Am": 6.11}, "net_spin_moment_μB_per_formula_unit": 6.08}, "without_it_on_the_same_k_points": {"sizes_of_spin_moments_μB": {"Am": 6.24}, "net_spin_moment_μB_per_formula_unit": 6.0}, "list_of_orders": [{"order": "parallel spins", "energy_meV_per_magnetic_atom": 0}, {"order": "spins opposed in none of the Am–Am pairs at 4.45 Å and half at 7.20 Å", "energy_meV_per_magnetic_atom": 6.5}, {"order": "spins opposed in none of the Am–Am pairs at 4.45 Å and all at 7.20 Å", "energy_meV_per_magnetic_atom": 17.1}, {"order": "spins opposed in 1/3 of the Am–Am pairs at 4.45 Å and none at 7.20 Å", "energy_meV_per_magnetic_atom": 33}, {"order": "spins opposed in all of the Am–Am pairs at 4.45 Å and none at 7.20 Å", "energy_meV_per_magnetic_atom": 111}]}, "ground_state": {"method": "r²SCAN+rVV10", "program": "dft", "energy_above_hull_meV_per_atom": 25}, "notes_on_the_results": {"notes": ["By their coarse meshes of k-points, the list's energies can be several meV off.", "The crystal lies 25 meV per atom above another structure of this formula, one built by analogy with a form of PuI₃, in space group Cmcm.", "This is the lowest state found from nine collinear starts. The list's distances and energies, per Am, are from rougher runs with fewer k-points, on the structure relaxed from parallel spins. With the two compared states relaxed and with the full k-points, the best other state of short period (spins opposed in none of the pairs at 4.45 Å and all at 7.20 Å) lies 15.3 meV per Am higher. An order that turns over less often, as with two layers up and two down, or unevenly, as with one spin in four, lies closer to parallel spins, at +6.2 meV per Am with the full k-points, but isn't counted as the best other state. The list leaves out further states, from +36 up.", "It is a half-metal, with its gap in the minority spin. DFT can miss strong correlation in the 5f bands of americium, so the real states at the Fermi level may be quite different.", "Spin–orbit coupling takes the ground state's density of states at the Fermi level from 0.72 to 1.18 per eV per atom. So large a change may come from a sharp peak, and is then unreliable."]}}